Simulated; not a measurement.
{"formula": "NiFeSe2", "space_group": "P-4m2", "property": "altermagnetism and spin splitting", "method": {"name": "r²SCAN+rVV10", "program": "dft", "known_error": "Its classing of a given order agreed with a second analysis for all 137 antiferromagnets in our tests, so it is as sure as the calculated order and structure."}, "notes": ["The remaining notes are on the crystal's structure and ground state.", "Without a U, r²SCAN+rVV10 can turn an insulating sulfide or selenide with moments into a metal, as r²SCAN did GaV₄S₈ in our tests, though most such metals had no gap in HSE06 either.", "r²SCAN+rVV10 can give a metal moments that are too large, or that the real one lacks, and can choose the wrong order."], "caution": "The crystal's structure or ground state is in some doubt; see the notes after the results.", "structure": {"cell": {"a": 3.73, "c": 5.526}, "sites": [["Ni", "1a", 0, 0, 0], ["Fe", "1b", 0.5, 0.5, 0], ["Se", "2g", 0, 0.5, 0.2671]], "relaxed_in": "r²SCAN+rVV10", "starting_structure": "a calculated one from the Alexandria database"}, "values": {"is_altermagnet": false, "largest_spin_moment_within_a_sphere_μB": 3.16}, "ground_state": {"method": "r²SCAN+rVV10", "program": "dft", "energy_above_hull_meV_per_atom": 31, "magnetic_order": "antiferromagnetic"}, "notes_on_the_results": {"notes": ["In the calculated order, spins are opposed in half of the Fe–Ni pairs at 2.64 Å and in all of the Fe–Fe pairs at 3.73 Å. The real crystal's pattern can be another.", "It isn't an altermagnet, since a translation takes one spin's atoms to the other's, which makes the two spins' bands the same at every k-point. None of the orders that were searched is one.", "The remaining notes are on the crystal's structure and ground state.", "The crystal's relaxation began in space group Pm with 4 atoms in the primitive cell, and ended within 0.03 Å of the higher symmetry of space group P-4m2.", "In its magnetic order, a distortion shifts atoms by up to 0.02 Å, which is averaged out in the structure that is given."]}}